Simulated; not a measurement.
{"formula": "TiO2", "space_group": "P4_2/mnm", "property": "relaxed structure and ground state", "method": {"name": "r²SCAN+rVV10", "program": "dft", "in_general": "The crystal is relaxed with density functional theory in a plane-wave PAW code, using r²SCAN+rVV10, with spin. That is r²SCAN, a meta-GGA functional, with the nonlocal rVV10 term for dispersion forces. DFT starts from a learned potential's guess (PET-MAD or PET-OMat) where that lies near the starting structure, and from the starting structure too where the guess goes far. A few collinear magnetic orders are tried wherever a moment survives, and the relaxation keeps the starting symmetry unless such an order lowers it. All this is at 0 K, for perfectly ordered crystals, without zero-point energy, spin–orbit coupling or a Hubbard U."}, "values": {"volume_Å3_per_atom": 10.34, "density_g_per_cm3": 4.28, "formation_energy_eV_per_atom": -3.371, "cohesive_energy_eV_per_atom": 6.91, "band_gap_eV": 2.22, "least_direct_gap_eV": 2.22, "magnetic_order": "none"}, "structure": {"cell": {"a": 4.584, "c": 2.951}, "sites": [["Ti", "2a", 0, 0, 0], ["O", "4f", 0.3043, 0.3043, 0]], "relaxed_in": "r²SCAN+rVV10", "starting_structure": "a measured one from the Crystallography Open Database", "before_relaxation": {"space_group": "P4_2/mnm", "cell": {"a": 4.592, "c": 2.957}, "sites": [["Ti", "2a", 0, 0, 0], ["O", "4f", 0.305, 0.305, 0]]}}, "measured": ["Measured at 300 K: a = 4.592 Å and c = 2.957 Å (Swope et al., American Mineralogist 80, 448, 1995; COD 9001681). The relaxed volume is 0.6% smaller. In the measured cell, the relaxed fractional coordinates put every atom within 0.01 Å of its measured place."], "notes_on_the_results": {"notes": ["Relaxed TiO₂: space group P4_2/mnm, 6 atoms in the primitive cell, 10.34 Å³ per atom, 4.28 g/cm³", "Neighbours: Ti has 6 O (4 at 1.95 and 2 at 1.97 Å) [TiO₆ octahedron, angles 81 to 99°]. O has 3 Ti (2 at 1.95 and 1 at 1.97 Å). The shortest Ti–Ti distance is 2.95 Å.", "Formation energy: −3.371 eV per atom, from ω-Ti (space group P6/mmm, lower in r²SCAN+rVV10 than its usual form) and O₂ molecules.", "Cohesive energy: 6.91 eV per atom, from free atoms. The elements' own are Ti 4.92, O 2.85. The calculated values leave out spin–orbit coupling.", "Magnetism: no moments survive from a start with parallel spins.", "Band gap (r²SCAN+rVV10): 2.22 eV, direct, at Γ."]}, "run_times": {"this_calculation": ["r²SCAN+rVV10 single point, 2 runs (6 atoms): 5 s (576 k-points) and 7 s (144 k-points, spin-polarised) on 4 vCPUs (Intel Xeon).", "r²SCAN+rVV10 relaxation (6 atoms, 144 k-points, 6 steps): 15 s on 4 vCPUs (Intel Xeon).", "r²SCAN+rVV10 single point with band energies, 2 runs (6 atoms, 144 k-points): 3 s (bands at 13 k-points) and 5 s (bands at 106 k-points) on 4 vCPUs (Intel Xeon).", "Together these used 2.3 vCPU-minutes."]}}